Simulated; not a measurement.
{"formula": "Ca3La2", "space_group": "R-3m", "property": "a calculation that gave no result", "of": {"calculation": "the spins' linear response", "settings": {"transition": "Néel", "functional": "r2SCAN"}}, "method": {"name": "the spins' linear response, for the crystal as relaxed in r²SCAN", "program": "dft"}, "caution": "The crystal's structure or ground state is in some doubt; see the notes after the results.", "structure": {"cell": {"a": 3.875, "c": 48.133}, "sites": [["Ca", "3a", 0, 0, 0], ["Ca", "6c", 0, 0, 0.4014], ["La", "6c", 0, 0, 0.1975]], "relaxed_in": "r²SCAN", "starting_structure": "a calculated one from the Alexandria database"}, "ground_state": {"method": "r²SCAN", "program": "dft", "energy_above_hull_meV_per_atom": 4, "magnetic_order": "antiferromagnetic"}, "notes_on_the_results": {"notes": ["The calculation in r²SCAN gave no ordering temperature. The response couldn't be completed, as happens where a moment dies on the finer mesh or the state is unstable, so there are no values.", "The remaining notes are on the crystal's structure and ground state.", "Only some starts reach its moments, and DFT often gives such a metal moments that the real one lacks, so this one's may not be real."]}, "run_times": {"this_calculation": ["r²SCAN single point (10 atoms, 49 k-points, spin-polarised, light settings): 22 s on 4 vCPUs (AMD EPYC).", "r²SCAN single point with exchange couplings, stopped by an error (10 atoms, 256 k-points, spin-polarised): 76 s on 32 vCPUs (Intel Xeon).", "Together these used 42 vCPU-minutes."]}}